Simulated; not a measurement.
{"formula": "Fe4Rh3Pt2", "space_group": "C2/m", "property": "magnetic ground state among collinear orders", "method": {"name": "r²SCAN", "program": "dft", "known_error": "On metals of V to Ni other than oxides and halides in our tests, it told rightly whether a magnet has a net moment or is an antiferromagnet in 82 of 96, made strong magnets' net moments 14% too large on average, and gave moments to 13 of 22 that have no magnetic order. Its competing phases and elements may have used any of our builds. Put on one zero, their energies agreed within 0.13 meV per atom in nine of ten, but about one magnetic run in fifty ended in another state."}, "notes": ["The moments are spins alone, and a site's is that within a sphere whose radius is about 0.4 of its atom's shortest bond.", "A label such as Fe1 counts that element's sites, in the structure's order.", "The values with spin–orbit coupling rest on a further run, with no atom moved and the spins started along c. All the others leave it out.", "Moments that are too large can reverse the polarisation's sign, as they do in iron.", "r²SCAN puts the magnetic metals Cr, Fe and Co too low in energy beside many of their compounds, so one that has been made can seem unstable, most of all where that element is among its competing phases.", "In our tests r²SCAN made most magnetic metals' net moments too large, a few by over half. A weak moment can be several times too large, and even a large one may not be real.", "The magnetic orders were compared without spin–orbit coupling, which is strong on Rh, and can change which is lowest."], "caution": "Some of these results are doubtful; see the notes after them.", "values": {"magnetic_order": "ferromagnetic", "kind_of_order_is_decided_in_this_method": true, "net_moment_μB_per_formula_unit": 16.44, "magnetisation_T": 1.55, "site_moments_μB": {"Fe1": 3.29, "Fe2": 3.39, "Rh1": 0.92, "Rh2": 0.84, "Pt": 0.47}, "spin_polarisation_at_fermi_level_percent": -54, "with_spin_orbit": {"sizes_of_spin_moments_μB": {"Fe": 3.34, "Rh": 0.85, "Pt": 0.47}, "net_spin_moment_μB_per_formula_unit": 16.38}, "without_it_on_the_same_k_points": {"sizes_of_spin_moments_μB": {"Fe": 3.34, "Rh": 0.87, "Pt": 0.47}, "net_spin_moment_μB_per_formula_unit": 16.46}, "list_of_orders": [{"order": "parallel spins", "energy_meV_per_magnetic_atom": 0}, {"order": "spins opposed in none of the Fe1–Fe1 pairs at 2.53 Å, all of the Fe2–Fe2 pairs at 2.84 Å, all of the Fe1–Fe2 pairs at 2.86 Å and all of the Fe2–Fe2 pairs at 3.43 Å", "energy_meV_per_magnetic_atom": 30}, {"order": "spins opposed in none of the Fe1–Fe1 pairs at 2.53 Å, all of the Fe2–Fe2 pairs at 2.84 Å, none of the Fe1–Fe2 pairs at 2.86 Å and all of the Fe2–Fe2 pairs at 3.43 Å", "energy_meV_per_magnetic_atom": 41}, {"order": "spins opposed in all of the Fe1–Fe1 pairs at 2.53 Å, half of the Fe2–Fe2 pairs at 2.84 Å, half of the Fe1–Fe2 pairs at 2.86 Å and none of the Fe2–Fe2 pairs at 3.43 Å", "energy_meV_per_magnetic_atom": 52}]}, "structure": {"cell": {"a": 8.054, "b": 3.969, "c": 7.903, "beta": 101}, "sites": [["Fe", "4i", 0.0076, 0, 0.3416], ["Fe", "4i", 0.3374, 0, 0.1116], ["Rh", "2a", 0, 0, 0], ["Rh", "4i", 0.3348, 0, 0.4301], ["Pt", "4i", 0.3315, 0, 0.7811]], "relaxed_in": "r²SCAN", "starting_structure": "a calculated one from the Alexandria database"}, "ground_state": {"method": "r²SCAN", "program": "dft", "energy_above_hull_meV_per_atom": 64}, "notes_on_the_results": {"notes": ["By their coarse meshes of k-points, the list's energies can be several meV off.", "The polarisation is averaged over about 0.1 eV, and is negative since it favours the minority spin.", "This is the lowest state found from 27 collinear starts. The list's distances and energies, per Fe, are from rougher runs with fewer k-points, on the structure relaxed from parallel spins. With the two compared states relaxed and with the full k-points, the best other state lies 9.1 meV per Fe higher. The list leaves out further states, from +46 up.", "The best other state, which lay at +30 meV per Fe in the rougher runs, has relaxed into a structure that differs from the ground state's by a strain of up to 3.0% and shifts of up to 0.04 Å. A start with parallel spins that is relaxed from there reaches no clearly lower form."]}}